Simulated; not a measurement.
{"material": "amorphous SiO₂/largely crystalline HfO₂ with an oxide layer of 50% Li and 50% Mg", "family": "dipole layers between amorphous silica and largely crystalline hafnia", "design": {"dopant": "Li", "codopant": "Mg", "share": 50}, "added_cations_1e14_per_cm2": {"Li": 3.63, "Mg": 3.63}, "method": "Learned potentials made this structure. NEP89 quenched the two films, and PET-MAD relaxed them, and then, with every mass set to 25 u, melted the middle of the stack at 5000 K, held it at 3200 K for 4.5 ps, cooled it to 1400 K in 9 ps and then to 100 K, and relaxed it. r²SCAN at 500 eV (PAW, Γ point, dipole correction) then relaxed it for up to 12 steps, towards 0.12 eV/Å. Atoms tagged 0 stayed where the potentials put them, and those tagged 2 moved as one body. The undoped stacks' and crystalline oxides' values were calculated beforehand in the DFT code, with the same PAW files. A threshold shift is the vacuum step of a blank, which is the same stack with a layer of HfO₂, less this stack's.", "check_against_measurements": "This method missed its check: for six elements, differences between mean shifts were 0.32 V off, where 0.25 was allowed and predicting no change gives 0.44. That supports a large change's direction, and not its size. The other quantities are unchecked. No measured shift was compared for Li.", "limits": "There is no silicon channel, gate metal or fixed charge, and the layer was put at the interface by hand. The potentials have no explicit long-range electrostatics. PET-MAD's energies favour large dipoles more than r²SCAN's do, so it probably exaggerates differences between layers. The slab's free faces can set its gap. The melt's height is fixed by an assumed volume for each oxide, which the added thickness mostly repeats.", "note": "This is one small glass. Its step scatters from glass to glass by 0.6 to 1.2 V, depending on the layer, so only the mean of many is a prediction. A state's shares are as the DFT code divides it among the atoms, and another division would give other shares.", "zero_of_the_shifts": "The blank only adds HfO₂ to HfO₂, which should shift nothing, yet its vacuum step lies 0.26 ± 0.05 V from that of the stack with no layer, for an unknown cause. So the zero of these shifts is unsure by about that much, and those from the blank were mostly more negative than the measured ones.", "threshold_shift_of_all_cells_V": {"mean": -0.678, "standard_error": 0.085, "cells": 128, "mean_from_the_stack_with_no_layer": -0.414}, "r2SCAN": {"vacuum_step_hafnia_less_silica_eV": -1.666, "slab_gap_eV": 3.542, "highest_filled_state_shares": {"O": 0.93, "Si": 0.03, "Hf": 0.01, "Li": 0.04, "Mg": 0.0}, "lowest_empty_state_shares": {"O": 0.4, "Si": 0.0, "Hf": 0.59, "Li": 0.0, "Mg": 0.01}, "threshold_shift_V": 0.297, "largest_force_left_eV_per_angstrom": 0.068, "dopants": {"Li": {"effective_coordination_number": 3.45, "oxygen_bond_angstrom": 1.959, "share_of_its_oxygens_on_Si": 0.77, "share_of_its_oxygens_on_Hf": 0.46}, "Mg": {"effective_coordination_number": 4.11, "oxygen_bond_angstrom": 2.013, "share_of_its_oxygens_on_Si": 0.41, "share_of_its_oxygens_on_Hf": 0.71}}, "Si_O_Si_bridges": 42, "oxygens_on_one_Si": 13, "O_O_bonds": 0}, "structure_from_the_learned_potentials": {"cell_angstrom": [10.5, 10.5, 28.0], "elements": "O O Si O O O O Si Si O O Si O O O Si O O Si Si Si O O Si O O O Si O O Si Si O O O O O Si Si O O O Si Si O O Si O O Si O O O O O O O O O Si O Si Si O O O O Si Si O O Si Hf O O O Hf Hf O O O Hf O Hf O Hf Hf O O Hf Hf O O O O Hf O O O O Hf Hf O Hf Hf O O O O O O O O O Hf Hf Hf Hf O O O O O Hf O O Hf O O O O Hf O O O Hf Hf O O O Hf O O O O O O Li O O Li Mg Li Mg Li O Mg Mg", "tags": "10001011101011000110110111110011001110110101000100010101111001010000100011221212111121222222212221121212211211221112122212211111111212221122122111111111111111", "positions_angstrom": [[9.801, 1.69, 11.363], [0.514, 7.755, 8.171], [7.578, 5.099, 6.21], [5.448, 2.96, 7.564], [1.229, 1.606, 9.449], [6.96, 9.418, 5.993], [0.52, 4.085, 13.895], [9.135, 4.527, 10.309], [2.515, 0.643, 9.49], [1.35, 4.02, 5.626], [4.042, 1.946, 12.711], [0.034, 3.964, 6.61], [9.702, 3.332, 9.366], [1.495, 2.508, 12.253], [3.249, 5.728, 5.856], [6.077, 6.374, 8.464], [7.47, 6.648, 5.636], [9.658, 5.963, 9.729], [10.162, 1.851, 9.804], [3.808, 7.034, 6.62], [5.498, 1.32, 12.351], [7.532, 4.222, 10.407], [5.039, 7.69, 5.791], [10.45, 3.033, 12.622], [8.095, 6.889, 16.621], [7.437, 9.964, 11.075], [5.762, 1.292, 10.729], [5.97, 4.628, 10.635], [6.71, 7.757, 7.897], [0.316, 5.029, 7.801], [6.194, 10.418, 9.904], [2.564, 1.322, 12.405], [4.504, 6.445, 7.994], [2.979, 3.756, 7.697], [5.555, 10.232, 12.858], [2.803, 0.429, 11.065], [1.538, 6.126, 12.639], [4.164, 3.02, 8.521], [1.614, 5.265, 13.973], [9.519, 2.281, 13.737], [4.05, 3.232, 5.373], [1.781, 6.203, 9.885], [5.555, 2.891, 5.958], [3.436, 3.517, 15.316], [9.461, 0.794, 8.804], [3.743, 1.508, 8.929], [9.966, 0.881, 7.274], [5.089, 9.286, 10.016], [0.534, 10.145, 6.962], [2.902, 4.169, 6.106], [2.411, 9.718, 8.701], [6.029, 6.196, 10.036], [6.595, 4.036, 5.446], [6.688, 2.079, 13.096], [0.008, 2.388, 6.998], [8.132, 9.906, 13.635], [6.629, 7.82, 12.682], [1.986, 8.421, 11.512], [3.847, 6.629, 11.437], [0.559, 6.25, 8.812], [9.084, 4.483, 6.044], [6.938, 9.372, 12.554], [1.488, 8.949, 7.616], [4.785, 3.868, 9.792], [8.576, 0.774, 6.464], [6.12, 1.372, 5.783], [6.996, 5.216, 7.745], [7.029, 0.372, 6.719], [2.239, 6.877, 11.348], [2.605, 8.134, 6.73], [6.599, 0.377, 8.343], [6.583, 7.89, 6.272], [1.516, 5.442, 17.296], [3.846, 10.431, 16.31], [6.458, 5.561, 22.619], [1.539, 0.313, 20.813], [4.233, 3.66, 18.557], [2.65, 9.06, 21.095], [4.92, 2.976, 15.288], [9.316, 3.811, 20.614], [0.352, 6.899, 18.131], [8.91, 7.438, 18.306], [2.177, 2.476, 15.349], [8.77, 3.767, 18.327], [4.016, 2.063, 22.583], [8.943, 10.148, 15.579], [0.064, 0.309, 22.2], [4.069, 0.313, 20.619], [9.265, 2.062, 22.574], [2.653, 2.062, 21.104], [7.9, 5.56, 21.091], [9.263, 5.565, 22.57], [6.46, 9.056, 22.619], [2.906, 2.164, 18.984], [1.207, 2.061, 22.627], [5.315, 0.307, 22.204], [4.067, 3.81, 20.62], [2.804, 8.904, 18.949], [9.736, 8.958, 16.977], [6.786, 3.808, 20.812], [4.231, 7.214, 18.476], [5.314, 7.308, 22.197], [2.855, 5.475, 18.971], [5.314, 3.809, 22.205], [7.902, 2.06, 21.097], [7.426, 3.849, 16.84], [5.358, 5.375, 18.285], [1.537, 3.811, 20.814], [5.638, 4.723, 12.18], [5.327, 1.866, 18.068], [9.314, 7.309, 20.608], [6.786, 0.309, 20.81], [1.246, 5.919, 15.408], [8.196, 5.577, 18.947], [2.024, 0.452, 15.528], [0.062, 3.81, 22.202], [5.121, 6.575, 13.083], [2.65, 5.562, 21.097], [1.206, 5.563, 22.621], [9.318, 0.314, 20.612], [5.948, 5.599, 14.692], [4.064, 7.308, 20.613], [6.459, 2.057, 22.623], [3.606, 0.315, 18.337], [5.272, 9.596, 18.537], [7.975, 2.017, 18.959], [6.848, 0.251, 18.511], [2.776, 7.221, 17.074], [10.483, 3.948, 17.26], [3.139, 4.642, 14.163], [10.408, 0.868, 15.673], [0.061, 7.31, 22.194], [7.919, 9.092, 18.958], [1.533, 7.311, 20.802], [4.016, 9.058, 22.569], [7.9, 9.059, 21.089], [6.484, 5.811, 16.527], [2.194, 0.23, 13.532], [6.784, 7.31, 20.802], [1.208, 9.057, 22.619], [1.285, 8.677, 17.403], [9.266, 9.061, 22.565], [4.015, 5.563, 22.575], [9.804, 4.262, 11.76], [5.332, 7.494, 16.828], [3.877, 7.774, 13.954], [1.647, 0.154, 17.589], [5.994, 3.764, 13.729], [3.205, 4.208, 16.822], [7.444, 0.525, 16.544], [3.697, 9.283, 11.419], [0.051, 2.87, 15.388], [2.12, 8.67, 13.407], [8.365, 1.236, 12.581], [4.501, 7.555, 9.941], [1.643, 8.954, 15.488], [6.344, 2.239, 16.281], [3.929, 8.418, 15.705]]}, "structure_after_r2SCAN": {"cell_angstrom": [10.5, 10.5, 28.0], "elements": "O O Si O O O O Si Si O O Si O O O Si O O Si Si Si O O Si O O O Si O O Si Si O O O O O Si Si O O O Si Si O O Si O O Si O O O O O O O O O Si O Si Si O O O O Si Si O O Si Hf O O O Hf Hf O O O Hf O Hf O Hf Hf O O Hf Hf O O O O Hf O O O O Hf Hf O Hf Hf O O O O O O O O O Hf Hf Hf Hf O O O O O Hf O O Hf O O O O Hf O O O Hf Hf O O O Hf O O O O O O Li O O Li Mg Li Mg Li O Mg Mg", "tags": "10001011101011000110110111110011001110110101000100010101111001010000100011221212111121222222212221121212211211221112122212211111111212221122122111111111111111", "positions_angstrom": [[9.763, 1.688, 11.338], [0.514, 7.755, 8.171], [7.578, 5.099, 6.21], [5.448, 2.96, 7.564], [1.227, 1.624, 9.436], [6.96, 9.418, 5.993], [0.432, 4.039, 13.878], [9.117, 4.528, 10.294], [2.506, 0.648, 9.481], [1.35, 4.02, 5.626], [3.982, 1.91, 12.708], [0.034, 3.964, 6.61], [9.69, 3.336, 9.348], [1.442, 2.476, 12.249], [3.249, 5.728, 5.856], [6.077, 6.374, 8.464], [7.47, 6.648, 5.636], [9.653, 5.966, 9.727], [10.159, 1.86, 9.788], [3.808, 7.034, 6.62], [5.436, 1.282, 12.339], [7.516, 4.22, 10.387], [5.039, 7.69, 5.791], [10.385, 2.99, 12.594], [7.946, 6.818, 16.606], [7.389, 9.944, 11.069], [5.726, 1.275, 10.723], [5.957, 4.626, 10.629], [6.71, 7.757, 7.897], [0.316, 5.029, 7.801], [6.163, 10.405, 9.89], [2.505, 1.288, 12.4], [4.504, 6.445, 7.994], [2.979, 3.756, 7.697], [5.467, 10.184, 12.812], [2.76, 0.406, 11.054], [1.471, 6.082, 12.61], [4.164, 3.02, 8.521], [1.514, 5.226, 13.947], [9.442, 2.23, 13.697], [4.05, 3.232, 5.373], [1.776, 6.178, 9.875], [5.555, 2.891, 5.958], [3.311, 3.465, 15.298], [9.461, 0.794, 8.804], [3.743, 1.508, 8.929], [9.966, 0.881, 7.274], [5.056, 9.273, 9.99], [0.534, 10.145, 6.962], [2.902, 4.169, 6.106], [2.411, 9.718, 8.701], [6.016, 6.196, 10.036], [6.595, 4.036, 5.446], [6.622, 2.022, 13.108], [0.008, 2.388, 6.998], [8.028, 9.86, 13.628], [6.547, 7.778, 12.66], [1.948, 8.386, 11.508], [3.807, 6.589, 11.434], [0.559, 6.25, 8.812], [9.084, 4.483, 6.044], [6.86, 9.329, 12.529], [1.488, 8.949, 7.616], [4.771, 3.865, 9.793], [8.576, 0.774, 6.464], [6.12, 1.372, 5.783], [6.996, 5.216, 7.745], [7.029, 0.372, 6.719], [2.202, 6.844, 11.343], [2.605, 8.134, 6.73], [6.599, 0.377, 8.343], [6.583, 7.89, 6.272], [1.355, 5.377, 17.263], [3.698, 10.35, 16.293], [6.294, 5.481, 22.597], [1.375, 0.233, 20.791], [4.068, 3.57, 18.531], [2.486, 8.98, 21.073], [4.8, 2.94, 15.294], [9.152, 3.732, 20.592], [0.198, 6.834, 18.1], [8.764, 7.368, 18.277], [2.07, 2.406, 15.315], [8.634, 3.69, 18.31], [3.852, 1.983, 22.561], [8.82, 10.086, 15.562], [-0.1, 0.23, 22.178], [3.905, 0.234, 20.597], [9.101, 1.983, 22.552], [2.489, 1.983, 21.082], [7.736, 5.48, 21.069], [9.099, 5.486, 22.548], [6.296, 8.976, 22.597], [2.741, 2.089, 18.967], [1.043, 1.981, 22.605], [5.151, 0.228, 22.182], [3.903, 3.73, 20.598], [2.646, 8.829, 18.932], [9.583, 8.911, 16.979], [6.622, 3.729, 20.79], [4.053, 7.117, 18.461], [5.149, 7.228, 22.175], [2.676, 5.394, 18.952], [5.15, 3.729, 22.183], [7.738, 1.98, 21.075], [7.299, 3.772, 16.828], [5.193, 5.277, 18.286], [1.372, 3.731, 20.792], [5.624, 4.704, 12.176], [5.172, 1.806, 18.045], [9.15, 7.23, 20.586], [6.622, 0.23, 20.788], [1.119, 5.871, 15.381], [8.046, 5.495, 18.922], [1.884, 0.387, 15.499], [-0.103, 3.731, 22.18], [5.05, 6.533, 13.086], [2.486, 5.483, 21.075], [1.042, 5.484, 22.599], [9.154, 0.235, 20.59], [5.819, 5.546, 14.708], [3.9, 7.228, 20.591], [6.295, 1.977, 22.601], [3.456, 0.241, 18.316], [5.124, 9.549, 18.527], [7.815, 1.954, 18.946], [6.712, 0.178, 18.488], [2.623, 7.161, 17.051], [10.343, 3.886, 17.237], [3.034, 4.598, 14.153], [10.27, 0.814, 15.663], [-0.103, 7.23, 22.172], [7.757, 9.01, 18.939], [1.369, 7.231, 20.78], [3.852, 8.979, 22.548], [7.736, 8.98, 21.067], [6.345, 5.726, 16.54], [2.119, 0.183, 13.508], [6.62, 7.23, 20.78], [1.044, 8.978, 22.597], [1.13, 8.616, 17.362], [9.101, 8.982, 22.543], [3.851, 5.484, 22.553], [9.773, 4.247, 11.744], [5.195, 7.41, 16.855], [3.792, 7.725, 13.946], [1.5, 0.087, 17.557], [5.903, 3.717, 13.721], [3.045, 4.15, 16.799], [7.326, 0.452, 16.528], [3.66, 9.259, 11.406], [-0.075, 2.819, 15.355], [2.047, 8.626, 13.396], [8.306, 1.183, 12.532], [4.484, 7.529, 9.95], [1.476, 8.894, 15.446], [6.217, 2.164, 16.266], [3.815, 8.346, 15.706]]}, "run_times": ["melt and quench of 2 cells with the learned potential PET-MAD, 64 runs (158 atoms): 2,810 to 4,881 s each on 4 vCPUs (AMD EPYC, Intel Xeon).", "r²SCAN relaxation, 128 runs (158 atoms): 86 to 916 s each on 16 vCPUs (AMD EPYC, Intel Xeon).", "HSE06 single point, 4 runs (158 atoms): 367 to 1,049 s each on 16 vCPUs (AMD EPYC, Intel Xeon)."]}